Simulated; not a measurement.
{"formula": "RbNiCl3", "space_group": "P6_3/mmc", "property": "orbital make-up of the electronic states", "method": {"name": "r²SCAN+U (U = 2.4 eV on Ni), with Löwdin's projections of the states", "program": "our DFT code", "known_error": "In our tests on eleven compounds of Cr to Ni, VASP's U, which acts on other orbitals than our DFT code's, gave the d states 1 to 9 points more of the valence edge, in one made the lowest empty state another band's, and moved the d states' centre up by up to 0.4 eV and the anion's p down by up to 0.6 in the five where those were compared, while another choice of orbitals often changes a share by 10 to 60% of itself."}, "notes": ["Our DFT code projects the states on free atoms' orbitals, made orthogonal by Löwdin's method, and our own script averages over energy, so counts and shares are approximate.", "A shell's centre is the mean energy of the middle 80% of its filled states, over all its element's atoms, and its marks are the means around their 10% and 90% points. Its count includes its share of the bonds, so a formally empty shell has one too.", "Energies are from the valence-band top, and states are counted down to −12 eV, or −17 for Rb 4p and Cl 3p. A shell may have gaps between its marks, so its centre is a mean and needn't be a level. Weight in a distant band can pull a mark far out, and the centre too.", "The U lowers the filled states of the shell that it acts on and raises the empty ones, so these figures depend on its size.", "The shares of the highest filled and the lowest empty state are means over any states that are degenerate with them. Those within 0.3 eV can differ, since a flatter band nearby can outweigh that state.", "The rest of the states lies in shells that aren't named, such as most elements' outer s, or in no orbital, as between the atoms. Most metals' empty p shells aren't projected on, so their neighbours' counts and shares take in part of that weight.", "These states are calculated without spin–orbit coupling, which would split Rb 4p.", "The remaining notes are on the crystal's structure and ground state.", "In our tests on five chlorides and bromides, the gap in r²SCAN with a U was up to 1.5 eV too narrow.", "r²SCAN+U can choose the wrong magnetic order, or give one to a crystal that really has none."], "structure": {"cell": {"a": 6.997, "c": 5.928}, "sites": [["Rb", "2c", "1/3", "2/3", 0.25], ["Ni", "2a", 0, 0, 0], ["Cl", "6h", 0.8425, 0.685, 0.25]], "relaxed_in": "r²SCAN+U (U = 2.4 eV on Ni)", "starting_structure": "a measured one from the Crystallography Open Database"}, "values": {"filled_shells": {"Rb 4p": {"electrons_per_atom": 6.0, "centre_eV": -8.9, "lower_mark_eV": -9.0, "upper_mark_eV": -8.9}, "Ni 3d": {"electrons_per_atom": 8.3, "centre_eV": -2.92, "lower_mark_eV": -4.8, "upper_mark_eV": -1.1}, "Cl 3p": {"electrons_per_atom": 5.6, "centre_eV": -1.65, "lower_mark_eV": -3.8, "upper_mark_eV": -0.4}}, "shares_within_0.3_eV_of_the_valence_band_top_percent": {"Cl 3p": 85, "Ni 3d": 14, "the rest": 1}, "shares_within_0.3_eV_of_the_conduction_band_bottom_percent": {"Ni 3d": 81, "Cl 3p": 16, "the rest": 3}, "shares_of_the_highest_filled_state_percent": {"Cl 3p": 85, "Ni 3d": 15, "the rest": 1}, "shares_of_the_lowest_empty_state_percent": {"Ni 3d": 82, "Cl 3p": 14, "the rest": 4}}, "ground_state": {"method": "r²SCAN+U", "program": "our DFT code", "energy_above_hull_meV_per_atom": 0, "magnetic_order": "antiferromagnetic"}, "notes_on_the_results": {"notes": ["The highest energy at which Rb 4p holds most of the states is −8.83 eV, and the next band begins 4.00 eV above that."]}, "run_times": {"this_property": ["Our DFT code, r²SCAN+U single point with density of states (20 atoms, 60 k-points, 400-point k-mesh for the density of states, spin-polarised): 56 s on 16 vCPUs (AMD EPYC)."]}}